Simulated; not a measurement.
{"defect": "interstitial H", "place": "1.0 Å into the amorphous Si₃N₄ from interface 1, the Ga face, (0001), of GaN under Si₃N₄", "stack": "Si₃N₄ on the polar faces of GaN", "series": ["interstitial H beside site 253 in a stack of Si₃N₄ on the polar faces of Al₀.₂₅Ga₀.₇₅N, and in stacks of the same bonding, by the channel's share of Al", "interstitial H in a stack of Si₃N₄ on the polar faces of GaN, by its depth at interface 1, the Ga face, (0001), of GaN under Si₃N₄"], "model": "The clean cell has 292 atoms and is 11.5 × 11.5 Å in the plane. It repeats 12 Å of GaN and 11 Å of amorphous Si₃N₄, with no vacuum. In the plane the GaN has r²SCAN's lattice constant (a = 3.184 Å). The film is one small network of about 3.0 g/cm³, which stands in for the glass. 10% of its atoms are H, which its band edges and permittivity leave out. Interface 1 has 13 Ga–N bonds to the film. Interface 2 has seven N–Si bonds to the film, with three threefold N atoms left unbonded to it. Both faces' bonding was chosen by counting electrons, to fill every bond and to offset the crystal's polarisation. In r²SCAN the highest filled level, which lies mostly on N in the film, is 0.4 eV over the channel's valence edge. The cell has one twofold N atom, five fourfold N atoms and one fivefold Si atom. The cell is one of 48 networks that were annealed by switching bonds under a model of springs, with 21 H atoms on chosen sorts of site. The learned potential PET-MAD relaxed the lowest, and r²SCAN chose among eight for a low energy, a clean gap, a small field in the channel and a usual density. The cell was aged until 47 anneals and pushes with PET-MAD proposed nothing that r²SCAN put 0.01 eV lower. r²SCAN then relaxed its atoms and its period. A real interface has many local structures, and this is only one.", "method": "Plane-wave PAW DFT in our DFT code, with waves that fade out about a cutoff of 510 eV and end at 561, the one k-point (¼, ¼, ¼) and 0.01 eV of Gaussian smearing. The meta-GGA r²SCAN and the screened hybrid HSE06 each relaxed all the atoms, at a fixed lattice. The learned potential PET-MAD, which knows no charge, relaxed 74 starts near this site and proposed 27 forms. Rough neutral single points, and then the relaxed states' orbitals, suggested which charges could be stable with the Fermi level between about 0.0 and 4.8 eV on HSE06's scale below. No charge past ±4 was tried, nor past ±2 in a cell that differs from the clean one only by an O atom or an added H. r²SCAN relaxed the likeliest forms, and some that were built by rule, with the charge +1, 0 or −1. In each charge that it held, it also relaxed any new form among the lowest two that another learned potential found from those forms and 32 or more distortions. That search had two rounds, whose starts and forms are counted together, repeats included. The second had more and other distortions, and handed up to twice as many forms to r²SCAN. HSE06 relaxed the lowest of them and further starts, with the charge +1, 0 or −1. Each charge's lowest state was then solved again, in every functional, with a free spin and a search for lower electronic states. A charge counts only if it stays at the defect. Its periodic images are removed by this study's own solution of Komsa and Pasquarello's model, with a Gaussian charge and a fitted dipole between layers of calculated permittivity, lined up at the far atoms. As a check, HSE06 relaxed each state again in a cell of twice the area, without that search. A layer's band edges are calculated apart, in the same functional on a k-mesh, and lined up by the potential at its inner atoms. They are the bulk material's, and lack a thin layer's confinement, though a monolayer's are those of the lone sheet. A crystal's have r²SCAN's shift from spin–orbit coupling, which nothing else has, and a glass's lie in the tails of its bands. No energy has vibrations or temperature.", "known_errors": "Against 10 measured levels of dangling bonds at Si and SiC under SiO₂, HSE06 was 0.58 eV off on average (28% of the gap). That failed our check, as it did no better between like cases than predicting no change. On Si its +1/0 levels were on average 0.31 eV too low (28%), and its 0/−1 levels 0.13 eV too high (12%). On SiC those of a C adatom over a second-layer C, which may not be the measured centre, were 2.01 eV too high (62%). On the hollow site, which was tried afterwards, its +1/0 level was 0.43 eV too low (13%), and its 0/−1 level 0.92 eV too high (28%). Against 46 measured levels of main-group defects in bulk crystals, placed in the middle of such stacks' channels, HSE06 gave a value for 43, and was 0.13 eV off on average (7% of the gap). That missed our marks, but beat predicting no change between like cases. Against 24 measured levels of transition metals placed likewise, HSE06 was 0.18 eV off on average (13% of the gap). That passed our check. Against 9 measured levels in insulators, which are less surely assigned, HSE06 gave a value for 7, and was 0.54 eV off on average (8% of the insulator's calculated gap), mostly too low. That missed our marks, but beat predicting no change between like cases. Against 36 measured valence offsets at insulators, HSE06 was 0.73 eV off on average (36% of their size), mostly too low. That missed our marks, but beat predicting no change between like cases. HSE06's isotropic hyperfine couplings were a median of 22% from 9 measured ones. That missed our marks, but beat predicting no change between like cases. This stack's HSE06 barrier for holes from amorphous Si₃N₄ into GaN, at its (0001) face, is 0.10 eV (23%) over the median of 4 laboratories' measurements, which span 1.6 eV. This stack's HSE06 barrier for holes from GaN into amorphous Si₃N₄, at its (000-1) face, is 0.51 eV (11% of the latter layer's calculated gap) under the median of 2 laboratories' measurements. At the nitride's K centre (a dangling bond on Si with three N behind it), HSE06 had the neutral's spin on that Si, as measured, at 6 of 6 sites, and the measured negative U at 2 of 6 sites (with no value at 1). The mean of its two levels was 1.22 eV too low (27% of the gap). This is no independent check. A 4×4 k-mesh moved r²SCAN's formation energies of seven defects by up to 0.03 eV (about 1%) in a stack on Si that is 12 Å wide, and a Si vacancy's by 0.18 eV (about 5%) in one of 11 Å. The search for forms had one round unless the method says two, and it can miss a lower one, above all in a glass. After one round, a harder search put some charge over 0.1 eV lower in r²SCAN in 18 of 70 random defects, by 0.55 eV on average (19% of those formation energies) and up to 1.3. After two, a third round did so in 8 of 50 others, by 0.47 eV on average (23% of those formation energies) and up to 1.0. A state with fewer than two unpaired electrons had our DFT code's light search for lower electronic states, and its standard one lowered none of 180 such states. In 139 defects, VASP's r²SCAN levels on the same structures differed by 0.02 eV on average (0.8% of the first layer's HSE06 gap).", "notes": ["In HSE06's charge 0 and −1 one of the stack's own H atoms has left its bond (Ga136–H159 and N155–H156) to form H₂, which makes another defect. Its energy and levels include that reaction.", "The defect may have further levels in its own layer's wider gap, since a charge whose orbital lies in the bands of GaN can't be kept on it here.", "In HSE06 the valence band of amorphous Si₃N₄ reaches into the gap of GaN, to 0.50 eV, so a level or a Fermi level under that lies in that band.", "At a level outside the gap of GaN, one of the two charges would in time give its carrier to those bands. It stays at the defect here, since this thin cell's gap is wider or its own atoms hold it."], "conventions": "Edges, levels and orbitals count from each functional's own valence edge of GaN, where that layer comes nearest to the defect. A formation energy has the Fermi level there, and exchanges atoms with H₂ molecules. Atoms keep their numbers in the clean stack. The near atoms' places count from the defect's centre, with z across the layers. Each is at its periodic image nearest that, so a bond may cross the cell's edge. An IAO charge is an atom's charge in our DFT code's intrinsic atomic orbitals. A distortion includes any shift of whole layers against each other, which so small a cell can exaggerate.", "band_edges_eV": {"HSE06": {"GaN": {"valence": 0.0, "conduction": 3.21}, "amorphous Si₃N₄": {"valence": 0.5, "conduction": 4.94}}, "HISS": {"GaN": {"valence": 0.0, "conduction": 4.06}, "amorphous Si₃N₄": {"valence": 0.41, "conduction": 5.68}}, "TASK": {"GaN": {"valence": 0.0, "conduction": 3.11}, "amorphous Si₃N₄": {"valence": 0.57, "conduction": 5.09}}, "r²SCAN": {"GaN": {"valence": 0.0, "conduction": 2.36}, "amorphous Si₃N₄": {"valence": 0.57, "conduction": 4.12}}, "G₀W₀ from HSE06, in the bulk crystal, on HSE06's scale, with no like correction to the defect's levels": {"known_error": "G₀W₀'s edges aren't shown to be better than the hybrids'. It has no vertex terms or vibrations, its gap of Si is 1.41 eV, or 26% over the 1.12 measured at room temperature, and a start from r²SCAN made seven crystals' gaps 6 to 15% narrower.", "GaN": {"valence": -0.8, "conduction": 3.11}}}, "lowest held charges as the Fermi level rises through the gap of GaN": {"HSE06": ["+1", "−1"], "HISS": ["+1", "−1"], "TASK": ["+1", "−1"], "r²SCAN": ["+1", "−1"]}, "charge_transition_levels": [{"charges": "+1/0", "eV": {"HSE06": 4.43, "HISS": 5.0, "TASK": 3.9, "r²SCAN": 3.71}, "against GaN": {"over the conduction edge": ["HSE06", "HISS", "TASK", "r²SCAN"]}, "in_HSE06": {"both_charges_can_be_the_lowest": false, "mass_weighted_distortion_angstrom_root_u": 3.3, "note": "The two charges differ in their bonds, so the distortion and any relaxation energy include that rebonding, which may have a barrier.", "from the edges of GaN, eV": {"over_valence": 4.43, "under_conduction": -1.22}, "from the edges of amorphous Si₃N₄, eV": {"over_valence": 3.93, "under_conduction": 0.52}, "at the fixed atoms of charge 0": {"vertical_level_eV": 1.55, "relaxation_energy_eV": 2.87}, "eV in a cell of twice the area": 4.42}}, {"charges": "+1/−1", "eV": {"HSE06": 2.9, "HISS": 3.36, "TASK": 2.35, "r²SCAN": 2.23}, "against GaN": {"in the gap": ["HSE06", "HISS", "TASK", "r²SCAN"]}, "in_HSE06": {"both_charges_can_be_the_lowest": true, "mass_weighted_distortion_angstrom_root_u": 7.1, "note": "The two charges differ in their bonds, so the distortion and any relaxation energy include that rebonding, which may have a barrier.", "from the edges of GaN, eV": {"over_valence": 2.9, "under_conduction": 0.31}, "from the edges of amorphous Si₃N₄, eV": {"over_valence": 2.4, "under_conduction": 2.05}, "eV in a cell of twice the area": 2.9}}, {"charges": "0/−1", "eV": {"HSE06": 1.37, "HISS": 1.72, "TASK": 0.79, "r²SCAN": 0.75}, "against GaN": {"in the gap": ["HSE06", "HISS", "TASK", "r²SCAN"]}, "in_HSE06": {"both_charges_can_be_the_lowest": false, "mass_weighted_distortion_angstrom_root_u": 6.6, "note": "The two charges differ in their bonds, so the distortion and any relaxation energy include that rebonding, which may have a barrier.", "from the edges of GaN, eV": {"over_valence": 1.37, "under_conduction": 1.84}, "from the edges of amorphous Si₃N₄, eV": {"over_valence": 0.87, "under_conduction": 3.58}, "at the fixed atoms of charge 0": {"vertical_level_eV": 3.92, "relaxation_energy_eV": 2.55}, "eV in a cell of twice the area": 1.38}}], "U = E(q+1) + E(q−1) − 2E(q), in eV, by q": {"0": {"HSE06": -3.06, "HISS": -3.27, "TASK": -3.1, "r²SCAN": -2.96}}, "charge_states": [{"charge": "+1", "formation_energy_eV": {"HSE06": -2.63, "HISS": -3.1, "r²SCAN": -2.02}, "in_HSE06": {"net_spin_moment_mu_B": 0, "atoms": [{"atom": "H293", "bonds_angstrom": {"N253": 1.023}, "iao_charge": 0.31}], "new_bonds_angstrom": {"N253–H293": 1.02}, "largest_move_of_a_host_atom_angstrom": {"within 5 Å": 0.12, "beyond": 0.03}, "included_correction_for_periodic_images_eV": 0.12, "near_atoms_angstrom": {"H159": [0.32, 1.82, -0.08], "H156": [-1.61, -0.15, 1.03], "N242": [-0.25, -0.55, 2.2], "Ga142": [1.5, -1.05, -1.47], "Si229": [1.47, -0.57, 1.8], "N155": [-2.35, 0.31, 0.47], "Ga150": [-1.81, -0.14, -1.62], "H293": [-0.7, -2.39, 0.53], "N240": [2.1, -1.37, 0.5], "N135": [-0.37, -1.42, -2.12], "Ga136": [0.47, 2.02, -1.62], "N291": [1.63, 1.1, 2.05], "N121": [1.83, 0.74, -2.2], "Si194": [0.0, 1.09, 2.81], "N129": [-1.3, 1.56, -2.33], "H186": [0.56, 2.96, 0.99], "N253": [-0.91, -3.33, 0.19]}}, "change of HSE06's formation energy in a cell of twice the area, eV": 0.01, "higher_forms_without_the_electronic_search": {"r²SCAN": [{"eV_higher": 0.23, "net_spin_moment_mu_B": 0, "new_bonds_angstrom": {"H156–N242": 1.04, "N253–H293": 1.02}, "broken_bonds_angstrom": {"N155–H156": 1.94}}, {"eV_higher": 0.65, "net_spin_moment_mu_B": 0, "new_bonds_angstrom": {"N155–H293": 1.01, "H156–N242": 1.02}, "broken_bonds_angstrom": {"N155–H156": 2.64}}, {"eV_higher": 1.44, "net_spin_moment_mu_B": 0, "new_bonds_angstrom": {"H159–H293": 0.77}, "broken_bonds_angstrom": {"Ga136–H159": 2.29}}]}}, {"charge": "0", "formation_energy_eV": {"HSE06": 1.79, "HISS": 1.89, "r²SCAN": 1.69}, "in_HSE06": {"net_spin_moment_mu_B": 1, "atoms": [{"atom": "H293", "bonds_angstrom": {"H159": 0.774}, "iao_charge": -0.01}, {"atom": "Ga136", "bonds_angstrom": {"N122": 1.965, "N121": 1.984, "N129": 1.985}, "bond_angles_degrees": [108.7, 110.1, 111.9], "iao_charge": 0.55, "iao_charge_in_the_clean_stack": 0.68}, {"atom": "H159", "bonds_angstrom": {"H293": 0.774}, "iao_charge": 0.04, "iao_charge_in_the_clean_stack": -0.18}], "new_bonds_angstrom": {"H159–H293": 0.77}, "broken_bonds_angstrom": {"Ga136–H159": 2.09}, "largest_move_of_a_host_atom_angstrom": {"within 5 Å": 1.1, "beyond": 0.05}, "hirshfeld_spins": {"Ga136": 0.41, "N122": 0.07}, "hyperfine_couplings_MHz": [{"atom": "Ga136", "isotope": "Ga-69", "isotropic": 2332.0, "principal_values": [2232.8, 2233.7, 2529.6]}, {"atom": "H293", "isotope": "H-1", "isotropic": 162.1, "principal_values": [160.9, 161.4, 164.1]}, {"atom": "H159", "isotope": "H-1", "isotropic": -44.6, "principal_values": [-63.3, -62.4, -8.1]}, {"atom": "N122", "isotope": "N-14", "isotropic": 34.1, "principal_values": [30.6, 30.7, 41.1]}], "localised_orbitals": [{"eV": 1.9, "spin": "up", "filling": 1.0, "share_on_the_near_atoms": 0.75, "largest_shares": {"Ga136": 0.3, "H159": 0.11, "H186": 0.1, "N122": 0.08}}], "included_correction_for_periodic_images_eV": 0.0, "near_atoms_angstrom": {"H293": [0.0, 0.0, 0.0], "H159": [0.22, 0.74, -0.06], "H156": [-1.66, -0.2, 1.05], "Ga142": [1.48, -1.05, -1.45], "N242": [-0.26, -0.55, 2.26], "Si229": [1.44, -0.59, 1.81], "Ga150": [-1.79, -0.16, -1.61], "N155": [-2.38, 0.3, 0.5], "N240": [2.12, -1.36, 0.52], "N135": [-0.37, -1.42, -2.16], "Ga136": [0.5, 2.1, -1.62], "N291": [1.61, 1.1, 2.05], "N121": [1.84, 0.75, -2.19], "Si194": [-0.01, 1.09, 2.84], "N129": [-1.28, 1.57, -2.3], "H186": [0.57, 2.94, 0.98], "N253": [-0.93, -3.35, 0.17], "N122": [0.96, 3.9, -2.27]}}, "change of HSE06's formation energy in a cell of twice the area, eV": 0.0}, {"charge": "−1", "formation_energy_eV": {"HSE06": 3.16, "HISS": 3.62, "r²SCAN": 2.44}, "in_HSE06": {"net_spin_moment_mu_B": 0, "atoms": [{"atom": "H293", "bonds_angstrom": {"Si229": 1.483}, "iao_charge": -0.18}, {"atom": "N155", "bonds_angstrom": {"Si215": 1.729, "Si231": 1.787, "Ga150": 2.015}, "bond_angles_degrees": [86.3, 127.6, 130.9], "iao_charge": -1.04, "iao_charge_in_the_clean_stack": -0.91}, {"atom": "H156", "bonds_angstrom": {"N242": 1.015}, "iao_charge": 0.33, "iao_charge_in_the_clean_stack": 0.32}, {"atom": "Si229", "bonds_angstrom": {"H293": 1.483, "N240": 1.648, "N291": 1.705, "N242": 1.783}, "bond_angles_degrees": [87.6, 99.2, 103.1, 112.2, 124.8, 127.5], "iao_charge": 1.32, "iao_charge_in_the_clean_stack": 1.46}, {"atom": "N285", "bonds_angstrom": {"Si205": 1.613, "Si197": 1.637}, "bond_angles_degrees": [123.8], "iao_charge": -1.18, "iao_charge_in_the_clean_stack": -1.15}], "new_bonds_angstrom": {"H156–N242": 1.01, "Si229–H293": 1.48}, "broken_bonds_angstrom": {"N155–H156": 2.5, "Si229–N285": 2.92}, "largest_move_of_a_host_atom_angstrom": {"within 5 Å": 1.36, "beyond": 0.17}, "included_correction_for_periodic_images_eV": 0.1, "near_atoms_angstrom": {"H293": [0.21, 0.12, -0.07], "Si229": [1.06, -0.25, 1.09], "H159": [0.44, 2.16, -0.14], "Ga150": [-1.82, -0.13, -1.46], "Ga142": [1.46, -1.06, -1.54], "N242": [-0.23, -0.6, 2.28], "N155": [-2.44, 0.36, 0.39], "H156": [-1.11, -1.0, 2.01], "N240": [2.13, -1.32, 0.44], "N135": [-0.4, -1.42, -2.17], "Ga136": [0.48, 2.07, -1.67], "N291": [1.48, 1.1, 2.05], "N121": [1.81, 0.75, -2.25], "N129": [-1.3, 1.55, -2.31], "Si194": [-0.07, 1.12, 2.89], "H186": [0.51, 2.99, 1.01], "Si231": [-2.56, 1.95, 1.2], "N253": [-0.92, -3.33, 0.18], "Si197": [0.48, -0.94, 3.93], "Si215": [-3.97, 0.01, 1.11], "N285": [2.11, -0.8, 3.77], "Si205": [3.15, -1.94, 4.23]}}, "change of HSE06's formation energy in a cell of twice the area, eV": 0.01, "higher_forms_without_the_electronic_search": {"HSE06": [{"eV_higher": 0.17, "net_spin_moment_mu_B": 0, "new_bonds_angstrom": {"Si229–H293": 1.51}, "broken_bonds_angstrom": {"Si229–N285": 2.83}}], "r²SCAN": [{"eV_higher": 0.18, "net_spin_moment_mu_B": 0, "new_bonds_angstrom": {"Si229–H293": 1.51}, "broken_bonds_angstrom": {"Si229–N285": 2.85}}, {"eV_higher": 0.51, "net_spin_moment_mu_B": 0, "new_bonds_angstrom": {"Ga150–H293": 1.7}}, {"eV_higher": 0.67, "net_spin_moment_mu_B": 0, "new_bonds_angstrom": {"Ga142–H293": 1.63, "H156–N242": 1.02}, "broken_bonds_angstrom": {"N155–H156": 2.15}}, {"eV_higher": 1.2, "net_spin_moment_mu_B": 0, "new_bonds_angstrom": {"Si215–H293": 1.45}}, {"eV_higher": 1.79, "net_spin_moment_mu_B": 0, "new_bonds_angstrom": {"H159–H293": 0.83}}]}}], "agreement_of_the_functionals": {"formation_energies_of_one_sign": "3 of 3"}, "run_times": ["r²SCAN relaxation in our DFT code, 29 runs (292 to 293 atoms): 60 to 2,472 s each on 16 vCPUs (AMD EPYC, Intel Xeon).", "search of the defect's forms with the learned potential PET-MAD, 2 runs (293 atoms): 389 to 425 s each on 16 vCPUs (Intel Xeon).", "r²SCAN single point with a search for lower states in our DFT code, 5 runs (292 to 293 atoms): 124 to 731 s each on 16 vCPUs (AMD EPYC, AMD EPYC 9755, Intel Xeon).", "r²SCAN rough single points on the proposed forms in our DFT code, 8 runs (293 atoms): 51 to 226 s each on 16 vCPUs (AMD EPYC, Intel Xeon, Intel Xeon 6975P-C).", "relaxations with a learned potential, and not DFT, 6 runs (293 atoms): 9 to 15 s each on one shared H100.", "HSE06 relaxation in our DFT code, 4 runs (292 to 293 atoms): 520 to 831 s each on 16 vCPUs (AMD EPYC, Intel Xeon, Intel Xeon 6975P-C).", "HSE06 single point with a search for lower states in our DFT code (292 atoms): 599 s on 32 vCPUs (AMD EPYC).", "HSE06 relaxation in our DFT code (293 atoms): 629 s on 32 vCPUs (AMD EPYC).", "HSE06 single point with a search for lower states in our DFT code, 5 runs (293 atoms): 38 to 58 s each on one H100.", "HISS single point with a search for lower states in our DFT code, 3 runs (293 atoms): 54 to 58 s each on one H100.", "HISS single point with a search for lower states in our DFT code (292 atoms): 620 s on 32 vCPUs (AMD EPYC).", "TASK single point with a search for lower states in our DFT code, 3 runs (293 atoms): 14 to 16 s each on one H100.", "TASK single point with a search for lower states in our DFT code (292 atoms): 135 s on 16 vCPUs (AMD EPYC).", "r²SCAN relaxation in our DFT code (292 atoms): 18 s on one H100.", "HSE06 relaxation in our DFT code, 4 runs (584 to 585 atoms): 44 to 90 s each on one H100."]}